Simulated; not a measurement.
{"formula": "GaSe2", "space_group": "P1", "property": "phonon spectrum", "method": {"name": "harmonic phonons by finite displacements in r²SCAN+rVV10", "program": "The DFT code for the forces and phonopy 4.13 for the dynamical matrices, with our own scripts for the force constants, their interpolation and the sums", "known_error": "In our tests of r²SCAN on insulators without moments, the highest optical frequency at Γ, without any longitudinal shift, was typically 1.3% from the measured one (91 crystals) and the entropy at 298 K 1.2% (62), with nine in ten within about 6 and 4%, but one soft polar mode was 30% too low. Those tests had phonopy's usual interpolation, and not this one, which hasn't been tested against measurement. It's least sure for the softest sound waves, which it can make too stiff or too soft, and so for the displacements, above all in layers, chains or molecules."}, "notes": ["The force constants are from frozen waves at 8 distinct wavevectors, on a superlattice that is at least 7 Å across. One further wave was calculated apart, and the interpolation doesn't use it.", "The LO–TO splitting is from Born charges and ε∞ found by perturbation theory with r²SCAN.", "The optical frequencies at Γ are without the shift of the longitudinal modes.", "On a superlattice under 10 Å across the displacements may be off by 5% or more, since it has few of the long waves on which they rest.", "The sums over the modes are given whether or not the crystal survives to each temperature, and leave out anharmonicity and thermal expansion.", "An instability between the calculated wavevectors could be missed, as could a weak one to a uniform strain.", "The Debye temperature is that of a Debye spectrum with the same mean frequency, and can lie far from the usual one, which rests on the sound waves.", "Wavevectors q are in the reciprocal axes of the conventional cell."], "caution": "The crystal's structure or ground state is in some doubt; see the notes after the results.", "values": {"has_imaginary_modes": false, "highest_frequency_cm-1": 304, "optical_frequencies_at_gamma_cm-1": [61, 68, 79, 86, 96, 126, 172, 179, 191, 208, 220, 234, 252, 267, 289], "highest_longitudinal_frequency_at_gamma_cm-1": 304, "frequencies_at_zone_boundary_cm-1": {"q = (0, 1/2, 1/2)": [28, 41, 50, 65, 79, 80, 88, 98, 110, 166, 181, 190, 207, 226, 238, 265, 274, 295], "q = (0, 1/2, 0)": [30, 41, 48, 53, 64, 83, 85, 95, 117, 176, 180, 191, 209, 220, 237, 265, 272, 304], "q = (0, 0, 1/2)": [31, 48, 52, 64, 69, 76, 84, 87, 132, 162, 182, 191, 207, 223, 227, 255, 278, 303], "q = (1/2, 0, 1/2)": [43, 61, 72, 80, 89, 103, 113, 121, 126, 182, 189, 206, 210, 223, 233, 243, 268, 286], "q = (1/2, 1/2, 1/2)": [48, 70, 76, 88, 90, 94, 103, 118, 128, 184, 188, 207, 211, 219, 229, 248, 272, 288], "q = (1/2, 1/2, 0)": [48, 57, 83, 86, 93, 100, 111, 118, 127, 178, 190, 207, 210, 226, 228, 247, 267, 283], "q = (1/2, 0, 0)": [52, 70, 80, 84, 95, 98, 109, 118, 118, 182, 186, 203, 210, 219, 234, 244, 270, 289]}, "dispersion_cm-1": {"(ζ, 0, 0)": {"ζ = 0": [0, 0, 0, 61, 71, 79, 87, 97, 126, 172, 181, 198, 213, 231, 240, 252, 270, 291], "ζ = 1/8*": [18, 24, 42, 69, 78, 84, 91, 97, 125, 171, 180, 200, 213, 231, 238, 250, 270, 290], "ζ = 1/4*": [35, 47, 72, 78, 83, 94, 102, 106, 121, 171, 179, 204, 213, 229, 234, 246, 270, 289], "ζ = 3/8*": [47, 65, 76, 84, 92, 99, 108, 116, 118, 176, 183, 204, 212, 223, 233, 244, 270, 289], "ζ = 1/2": [52, 70, 80, 84, 95, 98, 109, 118, 118, 182, 186, 203, 210, 219, 234, 244, 270, 289]}, "(0, ζ, 0)": {"ζ = 0": [0, 0, 0, 61, 68, 80, 87, 96, 127, 173, 180, 191, 210, 229, 240, 264, 269, 290], "ζ = 1/8*": [11, 17, 26, 60, 66, 79, 86, 97, 125, 174, 180, 191, 209, 229, 239, 265, 269, 292], "ζ = 1/4*": [20, 31, 46, 56, 63, 80, 86, 95, 122, 175, 180, 191, 209, 226, 238, 266, 269, 297], "ζ = 3/8*": [27, 38, 51, 54, 61, 82, 89, 91, 119, 175, 180, 191, 209, 222, 237, 266, 271, 302], "ζ = 1/2": [30, 41, 48, 53, 64, 83, 85, 95, 117, 176, 180, 191, 209, 220, 237, 265, 272, 304]}, "(0, 0, ζ)": {"ζ = 0": [0, 0, 0, 61, 68, 79, 87, 97, 128, 172, 179, 191, 208, 222, 234, 255, 274, 302], "ζ = 1/8*": [11, 15, 23, 60, 68, 79, 86, 96, 128, 171, 180, 191, 208, 222, 233, 255, 274, 302], "ζ = 1/4*": [21, 30, 43, 58, 69, 80, 82, 94, 129, 168, 180, 191, 208, 222, 231, 255, 276, 302], "ζ = 3/8*": [28, 42, 53, 58, 70, 77, 82, 91, 131, 164, 181, 191, 207, 223, 228, 255, 277, 303], "ζ = 1/2": [31, 48, 52, 64, 69, 76, 84, 87, 132, 162, 182, 191, 207, 223, 227, 255, 278, 303]}}, "density_of_states": {"bin_width_cm-1": 20, "percent_of_modes": [0, 3, 8, 11, 14, 9, 4, 0, 6, 7, 9, 11, 5, 6, 5, 0]}, "mean_frequency_cm-1": 154, "mean_frequency_by_element_cm-1": {"Ga": 172, "Se": 145}, "debye_temperature_of_the_mean_frequency_K": 295, "widest_gap_cm-1": 30, "branch_groups": [{"branches": 9, "range_cm-1": [0, 132], "kinetic_energy_percent": {"Se": 71, "Ga": 29}}, {"branches": 9, "range_cm-1": [162, 304], "kinetic_energy_percent": {"Se": 62, "Ga": 38}}], "zero_point_energy_meV_per_atom": 28.6, "vibrational_free_energy_meV_per_atom": {"50 K": 28, "100 K": 22, "200 K": 0, "298 K": -33, "600 K": -179, "1000 K": -432}, "vibrational_entropy_J_per_K_mol_atoms": {"50 K": 5.5, "100 K": 14.4, "200 K": 28.0, "298 K": 37.2, "600 K": 54.1, "1000 K": 66.7}, "isochoric_heat_capacity_J_per_K_mol_atoms": {"50 K": 9.0, "100 K": 16.6, "200 K": 22.1, "298 K": 23.6, "600 K": 24.6, "1000 K": 24.8}, "isochoric_specific_heat_at_298_K_J_per_g_K": 0.311, "mean_on_site_force_constant_N_per_m": {"Ga": 152, "Se": 123}, "rms_displacement_along_one_axis_at_298_K_Å": {"Ga": 0.114, "Se": 0.117}, "rms_displacement_along_one_axis_at_0_K_Å": {"Ga": 0.046, "Se": 0.046}, "rms_displacement_by_axis_at_298_K_Å": {"Ga": {"a": 0.114, "b": 0.116, "c": 0.118}, "Se": {"a": 0.12, "b": 0.121, "c": 0.114}}}, "structure": {"cell": {"a": 3.849, "b": 6.041, "c": 6.901, "alpha": 69.54, "beta": 87.06, "gamma": 81.91}, "sites": [["Ga", "1a", 0, 0, 0], ["Ga", "1a", 0.324, 0.582, 0.739], ["Se", "1a", 0.1234, 0.9949, 0.6667], ["Se", "1a", 0.4014, 0.4863, 0.4292], ["Se", "1a", 0.4973, 0.8919, 0.2387], ["Se", "1a", 0.8427, 0.4184, 0.9709]], "relaxed_in": "r²SCAN+rVV10", "starting_structure": "a calculated one from the Alexandria database"}, "ground_state": {"method": "r²SCAN+rVV10", "program": "dft", "energy_above_hull_meV_per_atom": 82, "magnetic_order": "none"}, "notes_on_the_results": {"notes": ["For the interpolation, each force constant, apart from the dipoles' part, which is summed by Ewald's method, is shared among its pair's periodic images, with weights that fall as the seventh power of their distance, and the shares are then adjusted to meet Born and Huang's conditions of rotational invariance and zero stress. That leaves the modes at the superlattice's own wavevectors as they were calculated.", "Calculated apart, the lowest mode is 19 cm⁻¹ at q = (1/8, 1/8, 1/8), where the interpolation gives 16.", "The zone's boundary is listed only where a wave doubles the cell. The softest mode there has 69% of its kinetic energy on Se and 31% on Ga, and moves the atoms mostly along a. Se moves furthest.", "The dispersion's lines are in the reciprocal axes of the conventional cell, and run from Γ up to the wave that doubles the primitive cell. A point with * is interpolated, which is least sure for the lowest branches, and can make a real mode imaginary, or an imaginary one real. At ζ = 0 the longitudinal modes have their shift for that direction. On a superlattice under 10 Å across, a low mode with * can be off by half or more, as one was in our test of HfVGe.", "The remaining notes are on the crystal's structure and ground state.", "At its size, the gap in r²SCAN+rVV10 is typically 20 to 40% too narrow, by our tests, and can be under half the real one."]}, "run_times": {"this_property": ["r²SCAN+rVV10 single point, 38 runs (6 atoms): from 19 s to 32 s (both of those: 192 k-points) on 4 vCPUs (AMD EPYC), summing to 16 min.", "r²SCAN+rVV10 single point, 144 runs: from 12 s (12 atoms, 96 k-points) to 59 s (48 atoms, 20 k-points) on 16 vCPUs, summing to 45 min.", "r²SCAN DFPT permittivity and Born charges with their ground state (6 atoms, 160 k-points, 576-point k-mesh for the density and further k-points of its own for the field's response): 2.2 min on 16 vCPUs (AMD EPYC).", "phonopy, phonon spectrum and thermal properties from given force constants (6 atoms): 2 s on 4 vCPUs (AMD EPYC).", "phonopy, phonon spectrum and thermal properties from given force constants (6 atoms): 15 s on 1 vCPU (Intel Xeon).", "phonopy, phonon density of states from given force constants (6 atoms): 6 s on 1 vCPU (Intel Xeon).", "phonopy, phonon dispersion from given force constants (6 atoms): 1 s on 1 vCPU (Intel Xeon).", "Together these used 14 vCPU-hours."]}}